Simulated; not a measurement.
{"formula": "LiTlBe2Cl6", "space_group": "C2/c", "property": "Bader charges", "method": {"name": "r²SCAN+rVV10, with Bader's analysis of the density", "program": "our DFT code", "known_error": "In our tests on over 100 crystals, our DFT code's and VASP's mean charges of an element differed by 0.01 e in the median, and by about 0.3 e at most, in perchlorates, where our DFT code's match a calculation with all the electrons."}, "notes": ["Sites are numbered by element in the order of the structure's list, and are given only where an element's atoms differ by 0.05 e or more.", "A Bader charge is not an oxidation state: in a salt it's usually smaller, and in an alloy it also counts how the atoms share the space.", "Our own script averages the atoms' charges, and gives any maximum of the density on a bond between two like atoms of a non-metal or metalloid to those atoms.", "The values leave out spin–orbit coupling.", "The remaining notes are on the crystal's structure and ground state.", "Without spin–orbit coupling, the gap in r²SCAN+rVV10 of a halide of Tl or Pb is typically about 10% too narrow.", "With spin–orbit coupling a gap in r²SCAN+rVV10 is usually too narrow, so it needn't be nearer the real one than the gap without."], "values": {"mean_charges_e": {"Li": 0.91, "Tl": 0.79, "Be": 1.72, "Cl": -0.86}, "charges_of_unlike_sites_e": {"Cl1": -0.86, "Cl2": -0.83, "Cl3": -0.89}, "mean_basin_volumes_Å3": {"Li": 3.9, "Tl": 32.1, "Be": 1.8, "Cl": 31.8}}, "structure": {"cell": {"a": 12.126, "b": 13.858, "c": 5.761, "beta": 96.99}, "sites": [["Li", "4e", 0, 0.1291, 0.25], ["Tl", "4e", 0, 0.6145, 0.25], ["Be", "8f", 0.2005, 0.0755, 0.7125], ["Cl", "8f", 0.1173, 0.1873, 0.5687], ["Cl", "8f", 0.1378, 0.4121, 0.2632], ["Cl", "8f", 0.1485, 0.0542, 0.0462]], "relaxed_in": "r²SCAN+rVV10", "starting_structure": "a calculated one from the Alexandria database"}, "ground_state": {"method": "r²SCAN+rVV10", "program": "our DFT code", "energy_above_hull_meV_per_atom": 52, "magnetic_order": "none"}, "notes_on_the_results": {"notes": ["The basins leave out 4% of the cell, where the density is under 0.001 electrons per bohr³."]}, "run_times": {"this_property": ["Our DFT code, r²SCAN+rVV10 single point with Bader charges (20 atoms, 90 k-points): 17 s on 16 vCPUs (Intel Xeon)."]}}